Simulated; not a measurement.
{"formula": "Ba6Te3SeS2", "space_group": "C2/m", "property": "band gap", "method": {"name": "HSE06, without phonons or spin–orbit coupling, but for the values that name the coupling", "program": "dft", "known_error": "In our tests on 150 semiconductors to which it gave 1 to 4 eV, HSE06 missed the measured gap by 0.3 eV on average, and was up to about 1 eV too narrow in ionic ones."}, "notes": ["The change that spin–orbit coupling makes to the gap is from HSE06 made self-consistent with it.", "In our tests on 16 gaps under 4 eV, HSE06 with the coupling was 0.2 eV narrower than measured on average, and it can be 1 eV narrower in an ionic crystal.", "Coordinates of k are in the reciprocal axes of the conventional cell."], "values": {"band_gap_eV": 2.35, "gap_type": "indirect", "valence_top_at": "Γ", "conduction_bottom_at": "zone-boundary point k = (0.5, 0.5, −0.5)", "least_direct_gap_eV": 2.71, "least_direct_gap_at": "zone-boundary point k = (0, 1, 0)", "band_gap_with_spin_orbit_eV": 2.1, "least_direct_gap_with_spin_orbit_eV": 2.55}, "structure": {"cell": {"a": 8.233, "b": 14.259, "c": 8.277, "beta": 109.37}, "sites": [["Ba", "4i", 0.2376, 0, 0.729], ["Ba", "8j", 0.246, 0.3306, 0.73], ["Te", "2a", 0, 0, 0], ["Te", "4g", 0, 0.3351, 0], ["Se", "2d", 0, 0.5, 0.5], ["S", "4h", 0, 0.167, 0.5]], "relaxed_in": "r²SCAN+rVV10", "starting_structure": "a calculated one from the Alexandria database"}, "ground_state": {"method": "r²SCAN+rVV10", "program": "dft", "energy_above_hull_meV_per_atom": 26, "band_gap_eV": 1.91, "band_gap_with_spin_orbit_eV": 1.68, "magnetic_order": "none"}, "run_times": {"this_property": ["HSE06 single point with band energies (12 atoms, 3×3×3 k-mesh, bands at 5 k-points): 93 s on 16 vCPUs (AMD EPYC).", "HSE06 single point (12 atoms, 8 k-points): 13 s on 16 vCPUs (AMD EPYC).", "HSE06+SOC single point (12 atoms, 8 k-points): 76 s on 16 vCPUs (AMD EPYC).", "Together these used 49 vCPU-minutes."]}}